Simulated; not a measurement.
{"formula": "CdInPSe", "space_group": "R3m", "property": "Seebeck coefficient against doping and temperature", "of": {"carriers": "electrons"}, "method": {"name": "Boltzmann equation at a constant relaxation time, on HSE06's bands with spin–orbit coupling, as our own script fitted them to its levels and r²SCAN's", "program": "The DFT code and BoltzTraP2 26.3.1", "known_error": "In our tests on 16 doped crystals with gaps under 1 eV in r²SCAN, it missed 66 measured coefficients by 20 μV/K in the median, and nine in ten by under 70."}, "notes": ["BoltzTraP2 interpolated the bands from 192 k-points that symmetry leaves distinct, and misses further points near the edges by about 1 meV.", "Each mass is that of one parabolic band with as many electrons and the same conductivity or Seebeck coefficient.", "The values without an axis are for grains of all orientations side by side.", "While one sign of carrier conducts, the coefficient depends on how the relaxation time changes with energy, and not on its length. The second set of values has scattering in proportion to the density of states, which in doped crystals missed measurements by more, nearly always falling short, and sometimes had the wrong sign.", "The highest power factor is sought among the dopings of 10¹⁷ to 10²¹ per cm³ that give the coefficient the carriers' own sign, and leave the Fermi level within 0.5 eV of the gap.", "Doping only moves the Fermi level in the static crystal's bands, which is crude at 10²¹ per cm³. Phonon drag and polarons are left out, and whether the crystal can be so doped or so heated isn't calculated."], "caution": "Some of these results are doubtful; see the notes after them.", "structure": {"cell": {"a": 4.211, "c": 20.956}, "sites": [["Cd", "3a", 0, 0, 0], ["In", "3a", 0, 0, 0.4902], ["P", "3a", 0, 0, 0.1206], ["Se", "3a", 0, 0, 0.6164]], "relaxed_in": "r²SCAN+rVV10", "starting_structure": "a calculated one, made by putting other elements into a structure from the Materials Project or the Crystallography Open Database and relaxing it with the learned potential PET-OMat"}, "values": {"net_doping_per_cm3": [1e+18, 1e+19, 1e+20, 1e+21], "seebeck_coefficient_microvolt_per_K": {"300 K": [-197, -64, null, null], "600 K": [-286, -119, null, null], "900 K": [-343, -164, null, null]}, "seebeck_coefficient_with_scattering_by_density_of_states_microvolt_per_K": {"300 K": [-148, -32, null, null], "600 K": [-228, -69, null, null], "900 K": [-279, -103, null, null]}, "seebeck_coefficient_by_axis_microvolt_per_K": {"a": {"300 K": [-198, -64, null, null], "600 K": [-286, -119, null, null], "900 K": [-343, -164, null, null]}, "c": {"300 K": [-197, -63, null, null], "600 K": [-285, -118, null, null], "900 K": [-342, -162, null, null]}}, "conductivity_over_relaxation_time_1e18_per_ohm_m_s": {"300 K": [0.28, 2.4, null, null], "600 K": [0.25, 2.3, null, null], "900 K": [0.23, 2.1, null, null]}, "conductivity_over_relaxation_time_by_axis_1e18_per_ohm_m_s": {"a": {"300 K": [0.29, 2.5, null, null], "600 K": [0.26, 2.4, null, null], "900 K": [0.24, 2.2, null, null]}, "c": {"300 K": [0.26, 2.2, null, null], "600 K": [0.24, 2.1, null, null], "900 K": [0.22, 2.0, null, null]}}, "undoped_seebeck_coefficient_microvolt_per_K": {"900 K": -508}, "undoped_seebeck_coefficient_with_scattering_by_density_of_states_microvolt_per_K": {"900 K": -715}, "undoped_seebeck_coefficient_by_axis_microvolt_per_K": {"a": {"900 K": -496}, "c": {"900 K": -535}}, "undoped_conductivity_over_relaxation_time_1e18_per_ohm_m_s": {"900 K": 0.0015}, "undoped_conductivity_over_relaxation_time_by_axis_1e18_per_ohm_m_s": {"a": {"900 K": 0.0016}, "c": {"900 K": 0.0014}}, "undoped_carriers_of_each_sign_per_cm3": {"900 K": 5500000000000000.0}, "fermi_level_above_the_conduction_band_bottom_eV": {"300 K": [0.02, 0.16, null, null], "600 K": [-0.03, 0.14, null, null], "900 K": [-0.11, 0.11, null, null]}, "conductivity_mass_in_electron_masses": {"300 K": [0.1, 0.12, null, null], "600 K": [0.11, 0.12, null, null], "900 K": [0.12, 0.13, null, null]}, "seebeck_mass_in_electron_masses": {"300 K": [0.094, 0.1, null, null], "600 K": [0.098, 0.1, null, null], "900 K": [0.1, 0.11, null, null]}, "highest_power_factor_over_relaxation_time_1e10_W_per_m_K2_s": {"300 K": 1.2, "600 K": 3.3, "900 K": 5.9}, "doping_at_that_power_factor_per_cm3": {"300 K": 3e+18, "600 K": 8e+18, "900 K": 2e+19}, "seebeck_coefficient_at_that_power_factor_microvolt_per_K": {"300 K": -133, "600 K": -135, "900 K": -135}, "gap_of_these_bands_eV": 1.29}, "ground_state": {"method": "r²SCAN+rVV10", "program": "dft", "energy_above_hull_meV_per_atom": 18, "magnetic_order": "none"}, "notes_on_the_results": {"notes": ["The bands are r²SCAN's, corrected by a fit to HSE06's own levels at 58 k-points. Near the edges the fit misses a point that is left out of it by about 2 meV, on average.", "The bands have a gap of 1.29 eV, against a gap of 0.93 eV in r²SCAN with spin–orbit coupling.", "Within 0.3 eV of their bottom, the conduction bands have minima at Γ (one valley).", "The undoped values hang on the gap, and the coefficient above all on the assumption that electrons and holes have the same relaxation time. At 900 K they hold only for a perfect crystal, since a real one's defects can outnumber so few carriers. At 300 and 600 K the gap is too wide for the sums to give them.", "A null Seebeck coefficient at one doping is where the Fermi level would lie over 0.5 eV beyond the gap, which wasn't calculated.", "The remaining notes are on the crystal's structure and ground state.", "At its size, the gap in r²SCAN+rVV10 is typically 20 to 40% too narrow, by our tests, and can be under half the real one."]}, "run_times": {"this_property": ["r²SCAN single point, 2 runs (4 atoms): 3 s (108 k-points) and 5 s (392 k-points) on 4 vCPUs (Intel Xeon).", "r²SCAN single point with band energies, 4 runs (4 atoms, 242 k-points): from 5 s (bands at 12 k-points) to 12 s (bands at 150 k-points) on 4 vCPUs (Intel Xeon), summing to 28 s.", "r²SCAN+SOC single point with band energies, 3 runs (4 atoms, 196 k-points): from 23 s (bands at 10 k-points) to 35 s (bands at 48 k-points) on 4 vCPUs (Intel Xeon), summing to 83 s.", "r²SCAN+SOC single point with band energies, 2 runs (4 atoms, 196 k-points): 28 s (bands at 73 k-points) and 29 s (bands at 91 k-points) on 16 vCPUs (Intel Xeon).", "Gaussian-process model of a hybrid's correction to the bands, 3 runs: 1 to 2 s each on 4 vCPUs (AMD EPYC), summing to 5 s.", "HSE06+SOC single point with band energies, 2 runs (4 atoms, 64 k-points, light settings): 4.1 min (bands at 20 k-points) and 6.2 min (bands at 28 k-points) on 16 vCPUs (Intel Xeon).", "BoltzTraP2, band interpolation and Boltzmann transport (4 atoms, 12 bands, 192 irreducible k-points): 18 s on 4 vCPUs (AMD EPYC).", "BoltzTraP2, band interpolation and search for valleys (4 atoms, 12 bands, 192 irreducible k-points): 19 s on 4 vCPUs (AMD EPYC).", "Together these used 3.2 vCPU-hours."]}}